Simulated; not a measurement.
{"formula": "KMgAs", "space_group": "P4/nmm", "property": "spin–orbit splittings at the band edges", "method": {"name": "r²SCAN with spin–orbit coupling", "program": "dft", "known_error": "In our tests on 11 semiconductors with no atom heavier than tellurium, r²SCAN's split-off energies were typically 5% under the measured ones (in Carrier and Wei, arXiv:cond-mat/0403409), while its gaps are usually too narrow, and its spin splittings have had only one test against measurement (Sakano et al., arXiv:1205.3005)."}, "notes": ["The bands, and so the gap, were made self-consistent with spin–orbit coupling, with no atom moved.", "The crystal has an inversion, which with time reversal keeps every level twofold, so no band's spins are split.", "The remaining notes are on the crystal's structure and ground state.", "The gap in r²SCAN+rVV10 is typically 20 to 30% too narrow, by our tests."], "structure": {"origin_choice": 2, "cell": {"a": 4.531, "c": 7.699}, "sites": [["K", "2c", 0.25, 0.25, 0.3595], ["Mg", "2a", 0.75, 0.25, 0], ["As", "2c", 0.25, 0.25, 0.8081]], "relaxed_in": "r²SCAN+rVV10", "starting_structure": "a calculated one from the Materials Project"}, "values": {"r²SCAN_gap_without_the_coupling_eV": 1.86, "r²SCAN_gap_with_the_coupling_eV": 1.78, "valence_top_at": "Z", "conduction_bottom_at": "Γ", "valence_spin_splitting_meV": 0, "valence_spin_splitting_coefficient_α_eV_Å": 0, "conduction_spin_splitting_meV": 0, "conduction_spin_splitting_coefficient_α_eV_Å": 0}, "ground_state": {"method": "r²SCAN+rVV10", "program": "dft", "energy_above_hull_meV_per_atom": 0, "magnetic_order": "none"}, "notes_on_the_results": {"notes": ["Without the coupling, neither edge is a threefold level that lies clear of the other bands, so no split-off energy is given."]}, "run_times": {"this_property": ["r²SCAN single point, 2 runs (6 atoms): 5 s (75 k-points) and 7 s (256 k-points) on 4 vCPUs (AMD EPYC).", "r²SCAN single point with band energies, 2 runs (6 atoms, 75 k-points): 6 s (bands at 12 k-points) and 8 s (bands at 63 k-points) on 4 vCPUs (AMD EPYC).", "r²SCAN+SOC single point with band energies (6 atoms, 75 k-points, with a search for the band edges over many further k-points): 6 s on 16 vCPUs (AMD EPYC).", "Together these used 3.3 vCPU-minutes."]}}